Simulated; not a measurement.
{"title": "A matched pair for the selective deposition of Ru: Ru(EtCp)₂, with no inhibitor, on Cu(100) and on SiOCH", "precursor": "Ru(EtCp)₂ [bis(ethylcyclopentadienyl)ruthenium]", "co-reactant": "H₂ [hydrogen]", "series": ["Selective deposition: Ru(EtCp)₂ [bis(ethylcyclopentadienyl)ruthenium], with no inhibitor, on two surfaces. The first is each member in turn, and the second is methylated amorphous SiO₂ (a model of SiOCH), with 2.8 Si–CH₃ and 1.4 OH per nm²"], "method": "Plane-wave PAW DFT, on periodic slabs. Learned potentials quenched any glass and proposed the poses and paths, and r²SCAN+rVV10 refined the lowest, so it gives the structures, bond lengths and charges. The other functionals' energies are single points on those structures, with hybrids only where the slab has a gap. A lower pose or path may exist, and only a few sorts of first reaction were searched.", "known_errors": "Such calculations failed our test of whether they predict a measured selectivity. A kinetic rule, which we fixed beforehand, turned their energies into a call of growth on one surface, on the other, or with no selectivity. It was right for 22 of 50 published cases (44%), where always saying “no selectivity” is right for 25. Of the 25 selective cases it got 6 and had 3 backwards, and it called 9 of the other 25 selective. Where all the functionals agreed it was right for 19 of 38. On 24 further cases it got 11, as does that same guess. This tests the slabs, the energies and that rule together, and says nothing of any one energy's accuracy. The simpler comparisons of rates that are given here weren't tested themselves, and neither they nor the methods' agreement should be read as a forecast of whether or where a film grows. Each surface is one small, ideal patch, which is taken to stay as it is. A rate is that of the most reactive site that was found, however scarce, so a face with few such sites can seem as reactive as one with many. Steps, grain boundaries, dirt, later reactions, the precursor's decomposition in the gas and the growth of nuclei are left out, so a ratio of first steps' rates isn't a film's selectivity. This method's transition states missed our check against measurements: r²SCAN+rVV10 put 18 of 19, mostly of small molecules on silicon and metals, lower against the gas than experiments do, and was off by 0.38 eV on average (76% of their mean size, or 3.7 decades in a rate at 250 °C), and rev-vdW-DF2 by 0.30 eV (59%). A second check judged r²SCAN+rVV10's mean errors by pass marks that we fixed beforehand. Its measurements are mostly of small molecules, and its desorptions mostly of weakly bound ones, near 200 K. The 55 free-energy barriers to desorption from metals were 22% off, mostly too high, which passes, but is no better than guessing one value for all (rev-vdW-DF2 was 30% off, mostly too low, and misses). Without Au and Ag r²SCAN+rVV10's error is 32%, which would miss. The 31 on bare oxides and graphite were 18% off, which passes (rev-vdW-DF2 was 29% off, and misses). The 20 prefactors of desorption were 1.5 decades off, mostly too high, which only just passes, but is no better than guessing one value for all. The 16 free-energy barriers to a first reaction on metals were 26% off, mostly too low, which misses (rev-vdW-DF2 was 26% off, mostly too low, and misses). The 14 free-energy barriers to a layer's decomposition on metals were 51% off, mostly too high, which misses, and is no better than guessing one value for all (rev-vdW-DF2 was 50% off, and misses). The worst was four times too high, in a perfect layer that left its fragments no free site, and 3 more layers gave no value. The 10 chances that a precursor reacts at a collision were 4.2 decades off, too high in 8, which misses, and is no better than guessing one value for all (rev-vdW-DF2 was 4.0 decades off, too high in 8, and misses). About half of those references are our estimates from the dose that saturates a face, whereas the calculation is for its best site. The 12 chances that H₂ or CH₄ reacts at a collision with a metal were 1.6 decades off, too high in 12, which passes (rev-vdW-DF2 was 1.0 decades off, too high in 10, and passes). The 43 full layers' densities were 27% off, which misses. On metals the outcome was right for 42 of 43 molecules that react on heating, and 18 of 27 that leave whole, which misses. Another 5 of its slowest cases hadn't ended. No rate was checked for a precursor of Mo, Ru or Hf, on a native oxide, or for any precursor on a layer. The SiOCH slab may not be in its lowest form. ", "definitions": "Energies are electronic ones, in eV, with no zero-point term. A binding energy, a top and a reaction energy count from the surface and the molecule apart, and are negative where they lie lower. A reaction's top is its highest saddle, or what stands in for one, and its products may lie higher still. Its barrier is that top above the whole molecule's bound state, as it's given. No barrier was searched between that state and the gas or a path's start, so the desorption barrier is taken as the binding's size. A reaction's values are those of the site where its path was followed, and its product may lie lower at another. A table of the fastest reaction's rates takes each method's own fastest at each temperature. A star marks what is bound to the surface, and ·H a molecule or ligand that has taken up a hydrogen.", "rates": {"about": "Rates are by transition-state theory, from each named method's energies on r²SCAN+rVV10's structures, with a value for each temperature. The spread is the range of the methods' logarithms. rev-vdW-DF2 and optB88-vdW are close kin, so their agreement shows little. Gases are ideal, with their translation, rigid rotation, symmetry number and spin. Calculated vibrations are r²SCAN+rVV10's harmonic ones, of the whole molecule and of the surface's light atoms that it engages. A small imaginary one counts as real, and any under 50 cm⁻¹ is raised to that. Estimated vibrations come from a rule of ours, which turns a gas's rigid motions into soft vibrations and is fitted to calculated ones, so their prefactors are only typical ones. On 919 calculated states, most of them outside that fit, it misses the free energy's thermal part by 12% on average (about 13-fold in a rate at 280 °C), and by far more with bulky ligands, so it's shifted to match a like calculated state where there is one. Every site is taken to cover 0.2 nm², to match the calculated one, to ignore its neighbours and to trap each molecule that strikes it while it's empty. Desorption follows from that by detailed balance. “At once” marks a constant over kT/h, about 10¹³ s⁻¹, where this theory fails and no spread is given. A reaction's rate is how fast an unreacted site is converted for good, if that were its only reaction. A product can fall back until its by-product leaves, or until a further step uses it up, which is assumed to take a second. Only the time that a site spends unreacted is counted, so a rate can exceed that step's. An H atom that splits off an arriving molecule on a metal is assumed not to return. The rate includes the wait for a molecule, so it can't exceed the collisions, and methods that all reach that limit may still differ on the barrier. Tunnelling, other conformers and a weakly bound molecule's free gliding are left out, so the spread isn't the whole error. These are single steps on an ideal face, and not rates of growth.", "celsius": [150, 250, 350], "pressures_Pa": {"precursor": 10, "co-reactant": 100}}, "surfaces": {"Cu(100)": {"is": "bare Cu(100)", "work_function_eV": {"r²SCAN+rVV10": 4.66}}, "SiOCH": {"is": "methylated amorphous SiO₂ (a model of SiOCH), with 2.8 Si–CH₃ and 1.4 OH per nm²", "note": "This is one patch of 1.5 nm² of one glass, whose sites differ from each other and from other patches'. It has strained small rings, and hollows about 5 Å deep. Its methyls are all on top, where a real low-k film also has them inside, and often pores.", "slab's_band_edges_from_the_vacuum_eV": {"r²SCAN+rVV10": {"highest_filled": -7.73, "lowest_empty": -1.43}, "HSE06-D3(BJ)": {"highest_filled": -8.57, "lowest_empty": -1.24}}}}, "precursor_on_the_clean_surfaces": {"Cu(100)": {"cell": "1.01 nm², 64 atoms before the gas, 4×4 k-points and 510 eV", "doubts": ["Some of these results are doubtful; see the notes after them."], "whole_molecule": {"held_by": "no bond or hydrogen bond, going by distances", "shortest_distances_Å": {"its C to the face's Cu": 2.49}, "bader_charge_of_the_bound_molecule_e": -0.02, "binding_energy_eV": {"r²SCAN+rVV10": -1.21, "rev-vdW-DF2": -0.87, "optB88-vdW": -1.04, "spread": "0.34 eV (28%)"}, "vibrations": "calculated", "desorption": {"log10_prefactor_per_second_at_250_C": 17.1, "log10_rate_constant_per_second": {"r²SCAN+rVV10": [3.5, 6.1, 7.9], "rev-vdW-DF2": [7.5, 9.4, 10.6], "optB88-vdW": [5.5, 7.8, 9.2], "spread": [4.0, 3.3, 2.7]}}}, "fastest_reaction_by_r²SCAN+rVV10_at_250_C": {"equation": "Ru(EtCp)₂ → C₁₄H₁₇Ru* + H*, by C–H scission", "doubts": ["Some of these results are doubtful; see the notes after them."], "sort": "scission of one of its C–H bonds", "lengths_at_its_top_Å": {"C–H, parting": 1.62}, "bader_charge_of_the_gas's_atoms_at_its_end_e": -0.67, "barrier_eV": {"r²SCAN+rVV10": 1.08, "rev-vdW-DF2": 1.16, "optB88-vdW": 1.17, "spread": "0.09 eV (8%)"}, "top_eV": {"r²SCAN+rVV10": -0.12, "rev-vdW-DF2": 0.29, "optB88-vdW": 0.13, "spread": "0.41 eV (342%)"}, "reaction_energy_eV": {"r²SCAN+rVV10": -1.18, "rev-vdW-DF2": -0.58, "optB88-vdW": -0.71, "spread": "0.60 eV (51%)"}, "vibrations": "calculated", "log10_prefactor_per_second_at_250_C": 12.5, "notes_on_the_results": {"doubts": ["By r²SCAN+rVV10 at 250 °C its H could return within a second, so its rate holds only if that H is carried off."]}}, "log10_rate_of_the_fastest_reaction_per_site_per_second": {"r²SCAN+rVV10": [1.6, 1.8, 1.4], "rev-vdW-DF2": [-2.5, -2.2, -1.9], "optB88-vdW": [-0.6, -0.6, -0.6], "spread": [4.1, 4.0, 3.3]}, "other_reactions": [{"equation": "Ru(EtCp)₂ → Ru(EtCp)* + EtCp*", "doubts": ["Some of these results are doubtful; see the notes after them."], "r²SCAN+rVV10": {"top_eV": 0.61, "reaction_energy_eV": -1.81}, "notes_on_the_results": {"doubts": ["Its reaction energy is that of a lower form of the product, to which no way was calculated."]}}], "notes_on_the_results": {"doubts": ["The bound molecule comes within 2.6 Å of its periodic image, so its energy includes that contact."]}}, "SiOCH": {"cell": "1.45 nm², 109 atoms before the gas, 1×1 k-points and 540 eV", "whole_molecule": {"held_by": "no bond or hydrogen bond, going by distances", "shortest_distances_Å": {"its C to the face's H": 2.1}, "bader_charge_of_the_bound_molecule_e": 0.03, "binding_energy_eV": {"r²SCAN+rVV10": -0.84, "rev-vdW-DF2": -0.77, "optB88-vdW": -1.1, "HSE06-D3(BJ)": -0.97, "ωB97M-V": -0.9, "spread": "0.33 eV (39%)"}, "vibrations": "calculated", "desorption": {"log10_prefactor_per_second_at_250_C": 17.3, "log10_rate_constant_per_second": {"r²SCAN+rVV10": [8.6, 10.3, 11.4], "rev-vdW-DF2": [9.3, 10.9, 11.9], "optB88-vdW": [5.5, 7.8, 9.3], "HSE06-D3(BJ)": [7.0, 9.0, 10.3], "ωB97M-V": [7.8, 9.6, 10.8], "spread": [3.8, 3.1, 2.6]}}}, "fastest_reaction_by_r²SCAN+rVV10_at_250_C": {"equation": "O–H* + Ru(EtCp)₂ → O–Ru(EtCp)* + EtCpH", "doubts": ["Some of these results are doubtful; see the notes after them."], "sort": "exchange of its EtCp with the face's O–H", "lengths_at_its_top_Å": {"O–H, parting": 1.24, "H–C, forming": 1.35, "Ru–O, forming": 2.17}, "barrier_eV": {"r²SCAN+rVV10": 2.02, "rev-vdW-DF2": 1.98, "optB88-vdW": 1.91, "HSE06-D3(BJ)": 2.21, "ωB97M-V": 2.35, "spread": "0.44 eV (22%)"}, "top_eV": {"r²SCAN+rVV10": 1.18, "rev-vdW-DF2": 1.2, "optB88-vdW": 0.81, "HSE06-D3(BJ)": 1.24, "ωB97M-V": 1.44, "spread": "0.63 eV (53%)"}, "reaction_energy_with_the_by_product_in_the_gas_eV": {"r²SCAN+rVV10": 1.98, "rev-vdW-DF2": 1.89, "optB88-vdW": 1.57, "HSE06-D3(BJ)": 1.96, "ωB97M-V": 2.02, "spread": "0.45 eV (23%)"}, "desorption_barrier_of_the_by_product_eV": {"r²SCAN+rVV10": 1.73, "rev-vdW-DF2": 1.62, "optB88-vdW": 1.71, "HSE06-D3(BJ)": 1.57, "ωB97M-V": 1.57, "spread": "0.16 eV (9%)"}, "vibrations": "calculated", "log10_prefactor_per_second_at_250_C": 12.2, "notes_on_the_results": {"doubts": ["A stretch of its way has no located saddle, and a higher one may lie there."]}}, "log10_rate_of_the_fastest_reaction_per_site_per_second": {"r²SCAN+rVV10": [-18.6, -14.5, -11.5], "rev-vdW-DF2": [-17.8, -13.6, -10.9], "optB88-vdW": [-13.9, -10.6, -8.3], "HSE06-D3(BJ)": [-18.7, -14.3, -11.4], "ωB97M-V": [-19.5, -15.1, -12.5], "spread": [5.6, 4.5, 4.2]}}}, "co_reactant_on_the_clean_surface": {"Cu(100)": {"cell": "1.01 nm², 64 atoms before the gas, 4×4 k-points and 510 eV", "whole_molecule": {"held_by": "no bond or hydrogen bond, going by distances", "shortest_distances_Å": {"its H to the face's Cu": 1.81}, "its_most_stretched_bond": "H–H, by 6%", "bader_charge_of_the_bound_molecule_e": -0.02, "binding_energy_eV": {"r²SCAN+rVV10": -0.08, "rev-vdW-DF2": 0.05, "optB88-vdW": 0.08, "spread": "0.16 eV"}, "vibrations": "calculated", "desorption": {"log10_rate_constant_per_second": {"r²SCAN+rVV10": ["at once", "at once", "at once"], "rev-vdW-DF2": ["at once", "at once", "at once"], "optB88-vdW": ["at once", "at once", "at once"]}}}, "fastest_reaction_by_r²SCAN+rVV10_at_250_C": {"equation": "H₂ → H* + H*", "doubts": ["Some of these results are doubtful; see the notes after them."], "sort": "scission of its H–H bond", "lengths_at_its_top_Å": {"H–H, parting": 1.08}, "bader_charge_of_the_gas's_atoms_at_its_end_e": -0.6, "barrier_eV": {"r²SCAN+rVV10": 0.32, "rev-vdW-DF2": 0.39, "optB88-vdW": 0.46, "spread": "0.14 eV (44%)"}, "top_eV": {"r²SCAN+rVV10": 0.23, "rev-vdW-DF2": 0.44, "optB88-vdW": 0.54, "spread": "0.31 eV (135%)"}, "reaction_energy_eV": {"r²SCAN+rVV10": -0.64, "rev-vdW-DF2": -0.31, "optB88-vdW": -0.18, "spread": "0.46 eV (72%)"}, "vibrations": "calculated", "notes_on_the_results": {"doubts": ["By r²SCAN+rVV10 at 250 °C its H could return within a second, so its rate holds only if that H is carried off."]}}, "log10_rate_of_the_fastest_reaction_per_site_per_second": {"r²SCAN+rVV10": [1.9, 2.3, 2.5], "rev-vdW-DF2": [-0.6, 0.2, 0.9], "optB88-vdW": [-1.8, -0.7, 0.1], "spread": [3.7, 3.0, 2.4]}}}, "co_reactant_on_what_the_precursor_leaves_at_250_C": {"SiOCH": {"the_fragment": "It's the product of O–H* + Ru(EtCp)₂ → O–Ru(EtCp)* + EtCpH. The fragment is taken as given. By r²SCAN+rVV10 at 250 °C and 10 Pa it forms at 10^-14.5 s⁻¹ for each site. That first reaction has doubts of its own. An atom that is called the face's may be the fragment's.", "cell": "1.45 nm², 125 atoms before the gas, 1×1 k-points and 540 eV", "whole_molecule": {"held_by": "2 bonds between its H and the face's Ru", "shortest_distances_Å": {"its H to the face's Ru": 1.72}, "its_most_stretched_bond": "H–H, by 15%", "bader_charge_of_the_bound_molecule_e": -0.03, "binding_energy_eV": {"r²SCAN+rVV10": -0.53, "rev-vdW-DF2": -0.43, "optB88-vdW": -0.41, "HSE06-D3(BJ)": -0.53, "ωB97M-V": -0.49, "spread": "0.12 eV (23%)"}, "vibrations": "calculated", "desorption": {"log10_prefactor_per_second_at_250_C": 15.3, "log10_rate_constant_per_second": {"r²SCAN+rVV10": [10.1, 11.1, 11.8], "rev-vdW-DF2": [11.3, 12.1, 12.6], "optB88-vdW": [11.5, 12.2, 12.7], "HSE06-D3(BJ)": [10.1, 11.1, 11.8], "ωB97M-V": [10.6, 11.5, 12.1], "spread": [1.4, 1.1, 0.9]}}}, "fastest_reaction_by_r²SCAN+rVV10_at_250_C": {"equation": "Ru(EtCp)* + H₂ → RuH* + EtCpH", "doubts": ["Some of these results are doubtful; see the notes after them."], "sort": "transfer of its hydrogen to the fragment's EtCp", "lengths_at_its_top_Å": {"H–H, parting": 2.02, "H–C, forming": 1.5, "Ru–H, forming": 1.54}, "reaction_energy_with_the_by_product_in_the_gas_eV": {"r²SCAN+rVV10": 3.14, "rev-vdW-DF2": 3.48, "optB88-vdW": 3.49, "HSE06-D3(BJ)": 3.05, "ωB97M-V": 3.08, "spread": "0.44 eV (14%)"}, "the_same_with_the_product_settled_to_a_lower_form_which_the_rates_do_not_use_eV": {"r²SCAN+rVV10": 3.03, "rev-vdW-DF2": 3.35, "optB88-vdW": 3.36, "HSE06-D3(BJ)": 2.93, "ωB97M-V": 2.91, "spread": "0.45 eV (15%)"}, "desorption_barrier_of_the_by_product_eV": {"r²SCAN+rVV10": 3.23, "rev-vdW-DF2": 3.51, "optB88-vdW": 3.51, "HSE06-D3(BJ)": 3.06, "ωB97M-V": 2.91, "spread": "0.60 eV (19%)"}, "vibrations": "calculated", "log10_prefactor_per_second_at_250_C": 13.3, "notes_on_the_results": {"doubts": ["By r²SCAN+rVV10 at 250 °C its product mostly falls back, so its rate rests on the assumed further step, and would be higher if that is quicker.", "Another proposed path, which might be lower, came to nothing in DFT.", "The total spin changes on its way, and that crossing wasn't calculated."]}}, "other_reactions": [{"equation": "Ru(EtCp)* + H₂ → RuH(EtCp)* + H*, with that H on an atom that held the fragment", "doubts": ["Some of these results are doubtful; see the notes after them."], "r²SCAN+rVV10": {"reaction_energy_eV": 0.22}, "notes_on_the_results": {"doubts": ["At 250 °C its product mostly falls back.", "Its reaction energy is that of a lower form of the product, to which no way was calculated."]}}]}}, "comparison": {"about": "These are calculated steps on ideal slabs, and no forecast of whether or where a film grows, even where the methods agree. A rule that we built on such steps called 22 of 50 published cases of selective deposition rightly (44%), where always saying “no selectivity” gets 25. What follows comes from the same states as the rates above. The precursor's uptake is how often an empty site gains it for at least a second. Where the bound molecule stays that long, every collision is assumed to count, less any that a calculated saddle before that state turns back. Otherwise it's the collisions times the chance of its likeliest reaction that leaves its central atom there. It has a range where a product can fall back or carry that atom off, or where the whole molecule, if it ignored its neighbours, would fill most sites but leaves within a second, as the further step that uses that state up takes a second or no time. Where r²SCAN+rVV10 has a by-product leave within that second, its calculated exit is the further step, and gives no range.", "log10_of_the_precursor's_uptake_on_Cu(100)_over_that_on_SiOCH": {"r²SCAN+rVV10": ["17.1 to 22.8", 16.3, 12.9], "rev-vdW-DF2": ["12.4 to 15.3", 11.5, 9.0], "optB88-vdW": ["9.6 to 13.3", 9.9, 7.6], "spread": [9.5, 6.4, 5.3]}, "at_250_C": "By r²SCAN+rVV10, on Cu(100) the precursor is taken up by reacting (Ru(EtCp)₂ → C₁₄H₁₇Ru* + H*, by C–H scission), at about 10^2 s⁻¹. On Cu(100) that holds only if the H that it loses doesn't return. On SiOCH the precursor is taken up by reacting (O–H* + Ru(EtCp)₂ → O–Ru(EtCp)* + EtCpH), at under 10^-10 s⁻¹. On SiOCH part of that reaction's way has no calculated top, so the rate may be too high. Its calculated uptake is at least tenfold faster on Cu(100) by all 3 methods."}, "run_times": {"about": "Measured hours of all the calculations that this pair draws on, most of which other records share. A card is a GPU.", "programs": ["dft", "dft", "PET-MAD-S 1.6.0", "dft-python", "simple-dftd3 1.7"], "r²SCAN+rVV10": {"core_hours": 1167.66, "card_hours": 0.04}, "rev-vdW-DF2": {"core_hours": 42.34}, "optB88-vdW": {"core_hours": 41.67}, "HSE06-D3(BJ)": {"core_hours": 10.07, "card_hours": 0.12}, "ωB97M-V": {"core_hours": 32.08, "card_hours": 0.28}, "searches, and other runs": {"core_hours": 197.6, "card_hours": 0.1}}}